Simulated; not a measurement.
{"formula": "SrLaAgTe3", "space_group": "Cmcm", "property": "surface energy and band edges", "of": {"face": "(0 1 0)", "termination": "Sr, with 2 Te at 1.41 Å beneath it as cut"}, "method": {"name": "r²SCAN+rVV10 on a slab, with HSE06 for the band edges that are marked so", "program": "dft", "known_error": "In our tests on ten faces, ionisation energies were on average 0.4 eV off in HSE06 and 0.8 in r²SCAN, and up to 1.1 and 1.7 too low (MgO), and seven faces' affinities 0.3 and 0.4 eV off on average, and up to 0.9 and 1.2; the surface energy is untested."}, "notes": ["The band edges are the crystal's own, and leave out the face's states in the gap.", "The cut breaks 7.5 Sr–Te (3.34 Å) bonds per nm², besides 7.5 Sr–Te (4.08 Å) contacts, for the two new faces together.", "The slab is bare and stoichiometric. A learned potential (PET-OMat) chose its cut and starting positions, from which r²SCAN+rVV10 relaxed it, with its middle held. A reconstruction may have been missed.", "The remaining notes are on the crystal's structure and ground state.", "r²SCAN+rVV10 puts Cu's and Ag's filled d levels too high, so such a compound's gap is typically 0.6 to 1.1 eV too narrow, and can close.", "With spin–orbit coupling a gap in r²SCAN+rVV10 is usually too narrow, so it needn't be nearer the real one than the gap without."], "structure": {"cell": {"a": 4.508, "b": 14.776, "c": 11.766}, "sites": [["Ag", "4c", 0, 0.4744, 0.25], ["Sr", "4c", 0, 0.7579, 0.25], ["La", "4a", 0, 0, 0], ["Te", "4c", 0, 0.0909, 0.25], ["Te", "8f", 0, 0.3536, 0.0668]], "relaxed_in": "r²SCAN+rVV10", "starting_structure": "a calculated one from the Alexandria database", "slab": {"atoms": 36, "thickness_A": 22.2, "surface_cell": {"a": 4.51, "b": 11.77, "gamma": 90.0}}}, "values": {"surface_energy_J_per_m2": 0.5, "ionisation_energy_eV": 3.85, "electron_affinity_eV": 2.55, "ionisation_energy_hse06_eV": 4.01, "electron_affinity_hse06_eV": 2.46, "gap_at_face_eV": 1.16, "filled_surface_states_above_valence_top_eV": 0.15, "tensile_surface_stress_averaged_over_directions_N_per_m": -0.5, "outer_atoms_move_out_from_slab_middle_A": {"Sr": -0.75}}, "ground_state": {"method": "r²SCAN+rVV10", "program": "dft", "energy_above_hull_meV_per_atom": 15, "magnetic_order": "none"}, "notes_on_the_results": {"notes": ["The values leave out spin–orbit coupling, which takes the crystal's gap from 1.30 to 1.12 eV, and can move both band edges."]}, "run_times": {"this_property": ["The learned potential PET-OMat, first guess at the structure, which DFT may not use (12 atoms): 15 s on 4 vCPUs (AMD EPYC).", "The learned potential PET-OMat, screening and relaxations of candidate slabs, 3 runs (at most 128 atoms): from 33 s (1 face) to 5.1 min (15 faces) on 16 vCPUs (Intel Xeon), summing to 6.8 min.", "r²SCAN+rVV10 relaxation in a fixed cell, 6 runs (cell with vacuum): from 35 s (24 atoms, 8 k-points, 4 steps) to 2.4 min (48 atoms, 8 k-points, 5 steps) on 16 vCPUs (Intel Xeon), summing to 7.3 min.", "r²SCAN+rVV10 single point, 7 runs: from 27 s (12 atoms, 40 k-points) to 1.7 min (24 atoms, 10 k-points, cell with vacuum) on 4 vCPUs (Intel Xeon), summing to 6.9 min.", "r²SCAN+rVV10 single point, 6 runs: from 15 s (24 atoms, 30 k-points) to 1.8 min (60 atoms, 14 k-points, cell with vacuum) on 16 vCPUs (Intel Xeon), summing to 5.2 min.", "r²SCAN+rVV10 single point with band energies, 3 runs (cell with vacuum): from 66 s (36 atoms, 10 k-points, bands at 18 k-points) to 4.0 min (60 atoms, 14 k-points, bands at 13 k-points) on 16 vCPUs (Intel Xeon), summing to 7.7 min.", "r²SCAN+rVV10 single point with band energies, 2 runs (12 atoms, bands at 1 k-point): 20 s (24 k-points) and 26 s (48 k-points) on 4 vCPUs (Intel Xeon).", "HSE06 single point with band energies (12 atoms, 48 k-points, bands at 1 k-point): 29 s on 32 vCPUs (AMD EPYC).", "HSE06 single point, 3 runs (cell with vacuum): from 76 s (24 atoms, 3 k-points) to 3.6 min (36 atoms, 4 k-points) on 16 vCPUs (Intel Xeon), summing to 7.1 min.", "Together these used 9.9 vCPU-hours.", "These runs were for 3 cuts of its faces together."]}}